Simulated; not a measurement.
{"film": "TiN", "face": "TiN(100)", "precursor": "Ti(N(CH3)2)2Cl2", "co_reactants": ["NH3"], "about": "A calculated cycle of thermal atomic layer deposition (ALD), in growth on one face of the film itself, so it says nothing of nucleation on another material. Its values are calculated, and use a measurement only where they say so. The precursor and the process may never have been tried, and volatility wasn't calculated. * marks an adsorbed species, (g) a gas and (s) a solid. Formulas show which atoms are joined, and no multiple bonds.", "caveat": "In rev-vdW-DF2's tests of this slab with Cl, CO and an adatom, a finer k-mesh than the energies' moved an energy of adsorption by up to 0.03 eV (1.4%), a wider cell (where the site was the same) by 0.010 eV (0.5%), and more held layers by 0.12 eV (6.2%), where the percentages are of those energies' mean size. Its low work function can bring the program's warning of density in the vacuum, but 7.5 Å more vacuum moved the energies of NH₃, NH₂ and Br by under 0.001 eV (0.1% of their binding). Vibrations are taken on a rigid slab, so by the reduced mass the stretch of a bond to one of its N, other than H's, can be a quarter or more too low.", "series": ["Thermal ALD on TiN(100) with NH3, in which the metal's precursor changes", "Thermal ALD on TiN(100) from Ti(N(CH3)2)2Cl2, in which the co-reactant changes", "Thermal ALD from Ti(N(CH3)2)2Cl2 and NH3, in which the film or its face changes"], "conditions": "Ti(N(CH3)2)2Cl2 at 10 Pa for 2 s, then NH3 at 100 Pa for 10 s, each followed by 5 s in vacuum.", "method": {"slab": "The slab was cut from the crystal at rev-vdW-DF2's lattice (a = 4.230 Å), and is 6.4 Å thick, with its lowest 50% of atoms held and N and Ti outermost. In rev-vdW-DF2 it had the lowest surface energy of 6 endings with the film's own formula, of 6 low-index faces that aren't polar, each in its smallest cell.", "dft": "Plane-wave PAW DFT in our DFT code. Each adsorbed fragment and each step was calculated alone on a slab about 11 to 14 Å wide. Learned potentials proposed poses and paths, and rev-vdW-DF2 gave the structures and the adsorbates' harmonic vibrations. r²SCAN+rVV10, optB88-vdW and RPBE are single points on those. optB88-vdW is close kin to rev-vdW-DF2, so their agreement shows little. RPBE has no dispersion, and can leave a molecule unbound on those structures, which acts as a false barrier to its landing, so its kinetics means little for bulky precursors.", "network": "The steps were listed by rule: the loss of each ligand, the scissions of small fragments, chosen transfers of H and of ligands, and the ways to volatile products. A step outside that list may be faster. A metal complex or silane that any of our cycles doses is taken only in the pose in which it lands, even where a step makes it on the face. Some have a form that is lower by 0.2 to about 2 eV, so such a step can be far too slow. A larger ligand breaks down only by the one or two routes that a rough search with the learned potential PET-MAD found easiest, and takes H in one order. That choice matters: for one Ru precursor, adding other cycles' carbon fragments cut the growth 7 to 600 times, and the precursor's own deposition thousands of times. On a nitride the metal can also take one NH3, or a fragment of it, which may have fewer H as ligands leave. It keeps that while its other ligands leave in one assumed order. The metal and its N then join a nitride as at a kink, bare or with one adsorbed O, or in the further run with one halogen, and nitrides can grow in every run. No N bridges two adsorbed metal atoms, and the slab's own N can be bonded to, but leaves only by way of the solid. An amine or a hydrazine gives the metal N only by breaking on the face. For crowding, species with only N, H and the metal count as a co-reactant's, whichever reactant brought their N.", "rates": "Harmonic transition-state theory, on the adsorbates' own modes less a saddle's lowest, with those under 50 cm⁻¹ raised to that, and ideal gases with their full entropy. There's no tunnelling, and equivalent paths count once. Diffusion and a molecule's landing in its adsorbed state are assumed to have no barrier. An atom joins or leaves a solid, with no barrier, as a bare adatom. On a flat face a lone one usually lies well above the solid, so the last ligand may leave more easily at a real step or island. A metal atom can also do so with one of the face's O, as at a kink, and in a further run with one halogen. Either can give etching, which may or may not be real. Where DFT's layers of a compound film's own elements, or of Al or Zn, gather into islands, atoms also pass straight between those and the solids, which can speed etching as well as growth, though a step's values are a lone adatom's. Other atoms first have to leave theirs.", "simulation": "Our own mean-field rate equations, with 15 sites a nm² and nothing fitted to measurements, ran from the clean face for up to 100 cycles. Residues can go on building up for thousands, so even a growth that isn't marked as still changing may later fall, or stop. By-products never return, one with a metal, Si or B but no C or H leaves no faster than its vapour pressure in that functional allows (where it isn't also a reactant, and the calculated solids and 100 Pa of O2 can make it up; RPBE's is often many powers of ten above the others', and can give false etching), and the face keeps its structure. In a cycle, residues stay on top and block the face, and a solid that their chemical potentials favour is only noted. The precursor was also run by itself, on the steps that all its cycles on this face share, and once more with its metal's carbides, nitrides, oxides and phosphides free to grow and one atomic layer of the film within reach. Any carbon of its own can also become graphite, with no barrier, in a third such run, and in no other. In those three its own O, and its N except on a nitride, are crowded as its other fragments are. No other solid has a surface of its own, so the model can miss the growth of an oxide that ends a real window. The cycles ended sooner only where they repeated exactly, or were very slow to integrate. Any others are marked as still changing if their deposit varied by over 5% plus 0.005 atoms a nm² in the last 30, unless they swing. A swing's mean can depend on the time steps. The metal and each calculated compound of the film's two elements can grow, with no barrier to nucleation or to mixing, though a bare metal atom reaches a compound only through its pure solid, and one atomic layer of the earlier film can react in each cycle, or in the whole of a reactant's run by itself. Many windows rest on that depth. Bare foreign adatoms that are under 1e-20 a site name no solid, unless the face also holds islands of them, or bare carbon chains.", "crowding": "A fragment's binding weakens as in DFT's layers of it, or of one with the same two or more atoms other than H, and steeply beyond the densest, which a small cell can make too sharp for a large ligand. Any other, and NH3, is raised by the layer's spreading pressure times its van der Waals footprint, and if it's volatile by at most its binding. Any attraction in DFT's layers is left out, unless single atoms gather into islands. A gas with a calculated vapour pressure counts as volatile above 1e-4 Pa, a sharp switch that can itself start or stop the growth. Only this cycle's own layers lend their curves, so another cycle on this face may crowd the same fragment differently. A molecule that may lie on top of the layer takes almost no room, so one that evaporates slowly can pile up past a layer. A metal complex's saddle is raised as its reactants are, and any other by the mean of its two sides. There are no hydrogen bonds between unlike species, so NH3 and H2O are hindered too much. In 5678 of our rev-vdW-DF2 calculations of a fragment or a saddle in a layer of another, made after this rule was chosen, the mean rise was 0.52 eV, and 0.80 eV by this rule, whose mean error was 0.50 eV (77% of the rises' mean size). 40% of those layers were of O, CO, Cl or F, and 75% on pure metals. A full layer can jam, since a step's products need their whole size in it, which can give a false lack of growth. Growth can be very sensitive to those sizes: making one residue 7% smaller cut one cycle's a hundredfold, and giving fragments that differ only in H their own sizes, in place of one, moved some onsets by over 200 K, in several functionals alike. The model also assumes that H crowds only H, that bare metal atoms crowd only each other, that a co-reactant's own O, N, halogen, Si, B, Al or Zn species crowd only each other (but for O beside a halide or oxide precursor), and that all the rest crowd each other. In DFT's layers those groups do crowd each other. The assumption stands in for a real layer's defects and for reactions on top of it, so the groups' amounts can add up to more than a real face holds. One further run has a single group. Where a layer was calculated in two cells, and its lone fragment binds more strongly in the wider one than in the narrower, that gain is left out, as is any smaller repulsion."}, "checks_against_measurements": ["This model missed our pass mark against published processes (70% of each outcome right, and temperatures within 50 K, better than guessing their median and 75% in order). So did an earlier version, whose cases guided its changes. It ran at its own doses, on flat faces, and is fitted to no case, but wasn't built blind to any. Growth counted, self-limited or not, at any temperature that the paper tried, unless one foreign solid stayed favoured. The figures are rev-vdW-DF2's. Its new cases are too few for a pass. Of 6 processes that grew the metal, it grew it in 3, but all of those are just old cases with one more dose. In 6 that grew an oxide or a nitride, it grew no metal, but nothing else either. For 7 precursors, its temperatures of decomposition were a mean 219 K from the published ones (42% of the absolute temperature; +162 K with its sign), or 120 K (23%; +40 K) if their carbon can become graphite, against 85 K for guessing their median. Many of the published ones are only upper bounds, and one is disputed. On the old cases, which are no test of the changes, it grew the metal in 19 of the 24 that did (RPBE in 4, and rev-vdW-DF2 in 2 if every adsorbate crowds every other), and wrongly in 3 of the 11 that didn't. It was off by 78 K (16%; +58 K) in 18 lowest reported temperatures of growth, against 47 K for guessing, and by 267 K (50%; +255 K) in 8 of decomposition, or 126 K (24%; +37 K) with graphite, against 86 K. Temperatures outside 50 to 650 °C count as those ends, and without graphite 9 of the 15 precursors didn't decompose below 650 °C. Most of the processes that grew the metal burn the ligands of Ru, Rh or Ir, and none confirms the model's growth from a chloride, or of a silicide or an aluminide.", "The model also missed our pass mark on published processes for Co, Cu, Ni, Pt, W and four nitrides, with no silicide or aluminide among them. They were listed beforehand, but the model was then changed after runs on closely related cycles, and a few weren't calculated. In rev-vdW-DF2 it grew the metal in 13 of 15 that did (7 if every adsorbate crowds every other, and 4 in RPBE), though two of those were only a Cu precursor's own decomposition. The count stayed at 13 until more of nitrogen's steps were added, which made it 14, but that came after these results had been seen, so the gain is no test. It grew the metal in just 2 of 12 more that had been set aside as poorer tests. It grew a conducting nitride in 2 of 10 that did, and only from 450 °C. Of 28 that gave an oxide, another nitride or nothing, it wrongly grew the conductor in 11 (4 with that crowding), and nothing in 14. With O₂ or O₃ as the only co-reactant, all 12 processes of Co, Cu, Ni and W really gave oxides, but it gave the metal in 7. It was off by a mean 122 K (23% of the absolute temperature; +89 K with its sign) in 11 lowest reported temperatures of growth, most of all on the nitrides, against 79 K for guessing their median. In 11 temperatures of decomposition, many only bounds and none on Cu or Ni, it was off by 264 K (51%; +264 K), or 135 K (26%; +84 K) with graphite, against 66 K. Those figures count as 650 °C the 2 that didn't grow below that, and the 7 that didn't decompose (1 with graphite).", "Against the tabulated enthalpies of 26 whole reactions of 12 precursors (halides, carbonyls and RuO₄), for each molecule of precursor, the mean absolute error was 1.57 eV (47% of the mean size) in rev-vdW-DF2, 1.59 (47%) in r²SCAN+rVV10, 1.94 (57%) in optB88-vdW and 1.76 (52%) in RPBE. Every one was too far uphill in every method, so the methods' spread doesn't show this error. VASP repeated three of them in all but RPBE, and was a further 0.05 to 0.36 eV uphill (2% to 13% of the error). In rev-vdW-DF2, 93 differences between them of over 0.3 eV (5.1 on average) were 15% off, and 95% had the right sign. So rev-vdW-DF2 missed our pass mark (0.5 eV and 15%). For 3 that burn two precursors' ligands, the mean absolute error was 5.53 eV (8.9% of the mean size) in rev-vdW-DF2, 4.46 (7.1%) in r²SCAN+rVV10, 5.67 (9.1%) in optB88-vdW and 4.88 (7.8%) in RPBE. So rev-vdW-DF2 missed our pass mark (the same).", "Against 15 barriers of small molecules on Ru, Rh, Ir and NiAl, derived from measurements (three are those of functionals that match molecular beams, one of them RPBE), the mean absolute error was 0.41 eV (46% of the mean size) in rev-vdW-DF2, 0.50 (55%) in r²SCAN+rVV10, 0.35 (39%) in optB88-vdW and 0.16 (18%) in RPBE. On average rev-vdW-DF2 put the 7 from the gas 0.56 eV (77%) too low, the 5 splittings on the surface 0.29 eV (31%) too low and the 3 recombinations 0.28 eV (22%) too high. In rev-vdW-DF2, 29 differences between them of over 0.2 eV (0.87 on average) were 58% off, and 86% had the right sign. So rev-vdW-DF2 missed our pass mark (0.2 eV and 25%, with differences under 50% off and 85% right in sign). RPBE met it. Trends between faces are barely tested. No measured case had a halogen, a precursor or a large ligand, or was on Mo or a silicide.", "Against 9 binding energies of H, O and small molecules on Ru, Rh and Ir, derived from measurements, the mean absolute error was 0.33 eV (29% of the mean size) in rev-vdW-DF2, 0.49 (43%) in r²SCAN+rVV10, 0.33 (29%) in optB88-vdW and 0.29 (25%) in RPBE. In rev-vdW-DF2, all of them were too strong. RPBE's error is mostly that of NH₃ and two alkanes, which it binds too weakly or not at all. In rev-vdW-DF2, 7 differences between them of over 0.2 eV (0.61 on average) were 25% off, and 100% had the right sign. So rev-vdW-DF2 missed our pass mark (0.2 eV and 25%, with differences under 50% off and 85% right in sign). Trends between faces are barely tested. No measured case had a halogen, a precursor or a large ligand, or was on Mo or a compound."], "this_network": {"fragments": 93, "steps": {"with a saddle": 175, "with no saddle on their lowest proposed path": 4, "with an estimated top": 9, "dropped, since a fragment of theirs falls apart by itself": 2, "left out for want of a value": 4}, "layers": 14, "left_out": ["Ti(N(CH3)2)2Cl2* + H* → Ti(N(CH3)2)2Cl* + HCl*", "Ti(N(CH3)2)2(NH2)Cl2* + H* → Ti(N(CH3)2)2(NH2)Cl* + HCl*", "Ti(N(CH3)2)2(NH)Cl* + H* → Ti(N(CH3)2)2(NH)* + HCl*", "Ti(N(CH3)2)2NCl* + H* → Ti(N(CH3)2)2N* + HCl*"]}, "how_steps_are_given": "Each functional's list is the reaction energy and the barrier (electronic, in eV), and log10 of the rate constant per second at 200, 300 and 400 °C. All are for the bare face, and count from reactants that lie apart, so crowding changes them. A rate is the constant times each reactant's coverage, and a landing's is for one site at its dose's pressure. The bonds and the prefactor are rev-vdW-DF2's, and the prefactor goes with the electronic barrier at 300 °C. The lists of fastest steps rank only scissions, chosen transfers and desorption, and not additions or most other reverse steps, which may be faster.", "cycle": {"simulation": "rev-vdW-DF2's at 400 °C", "outcome": "no growth of TiN", "route": "A closed route for one unit of film, which doesn't run at any useful rate. It's pieced together from the commonest steps in any of that simulation's cycles, with a preference for taking up a co-reactant and for ordinary by-products.", "net": {"reaction": "Ti(N(CH3)2)2Cl2(g) + NH3(g) → TiN(s) + 3/2 HN(CH3)2(g) + 1/2 CH3NCH2(g) + 2 HCl(g)", "electronic energy, and free energy at 200, 300 and 400 °C with each gas at 1 bar, in eV": {"rev-vdW-DF2": [1.38, -0.03, -0.27, -0.5], "r²SCAN+rVV10": [1.53, 0.12, -0.11, -0.35], "optB88-vdW": [1.51, 0.11, -0.13, -0.37], "RPBE": [1.68, 0.27, 0.03, -0.2]}, "agreement": "The functionals disagree on the sign at 300 °C, where they differ by up to 0.30 eV, or 222% of its mean size."}, "doses": [{"dose": "Ti(N(CH3)2)2Cl2", "sum": "Ti(N(CH3)2)2Cl2(g) → 1/5 Ti(CH3NCH2)(N(CH3)2)* + 2/5 TiCl4* + 2/5 Ti(N(CH3)2)Cl* + 7/10 HN(CH3)2(g) + 1/2 CH3NCH2(g)", "steps": [{"step": "Ti(N(CH3)2)2Cl2(g) → Ti(N(CH3)2)2Cl2*", "rev-vdW-DF2": [-3.38, 0.0, 3.7, 3.7, 3.7], "r²SCAN+rVV10": [-3.93, 0.0, 3.7, 3.7, 3.7], "optB88-vdW": [-3.62, 0.0, 3.7, 3.7, 3.7], "RPBE": [-0.64, 0.0, 0.3, -0.7, -1.3]}, {"step": "Ti(N(CH3)2)2Cl2* → Ti(CH3NCH2)(N(CH3)2)Cl2* + H*", "times": "1/2", "rev-vdW-DF2": [1.1, 1.7, -2.7, 0.2, 2.3], "r²SCAN+rVV10": [0.97, 1.84, -4.2, -1.0, 1.2], "optB88-vdW": [1.06, 1.74, -3.1, -0.1, 2.0], "RPBE": [0.81, 1.34, 1.2, 3.4, 5.0], "bonds_at_the_saddle": "C–H 1.74 Å", "log10_prefactor": 15.2}, {"step": "Ti(CH3NCH2)(N(CH3)2)Cl2* → Ti(N(CH3)2)Cl2* + CH3NCH2*", "times": "1/2", "rev-vdW-DF2": [1.05, 1.12, 1.7, 3.9, 5.3], "r²SCAN+rVV10": [1.33, 1.33, 0.3, 2.7, 4.3], "optB88-vdW": [1.05, 1.08, 2.2, 4.2, 5.7], "RPBE": [0.88, 1.15, 1.5, 3.6, 5.2], "bonds_at_the_saddle": "Ti–C 3.49 Å", "log10_prefactor": 13.7}, {"step": "Ti(N(CH3)2)2Cl2* → Ti(N(CH3)2)2Cl* + Cl*", "times": "1/5", "rev-vdW-DF2": [0.94, 1.12, 1.8, 3.9, 5.3], "r²SCAN+rVV10": [0.99, 1.18, 1.2, 3.3, 4.9], "optB88-vdW": [0.94, 1.12, 1.9, 3.9, 5.4], "RPBE": [0.57, 1.03, 2.8, 4.7, 6.0], "bonds_at_the_saddle": "Ti–Cl 3.60 Å", "log10_prefactor": 13.7}, {"step": "Ti(N(CH3)2)2Cl2* → Ti(N(CH3)2)Cl2* + N(CH3)2*", "times": "3/10", "rev-vdW-DF2": [1.1, 1.63, -3.3, -0.3, 1.8], "r²SCAN+rVV10": [1.2, 1.75, -4.6, -1.4, 0.9], "optB88-vdW": [1.1, 1.62, -3.2, -0.2, 1.9], "RPBE": [0.57, 1.51, -2.0, 0.8, 2.7], "bonds_at_the_saddle": "Ti–N 3.59 Å", "log10_prefactor": 14.0}, {"step": "Ti(N(CH3)2)2Cl* → Ti(N(CH3)2)2* + Cl*", "times": "1/5", "rev-vdW-DF2": [0.78, 1.03, 2.2, 4.1, 5.4], "r²SCAN+rVV10": [0.67, 1.0, 2.5, 4.3, 5.6], "optB88-vdW": [0.72, 0.98, 2.6, 4.5, 5.7], "RPBE": [0.49, 0.9, 3.5, 5.2, 6.3], "bonds_at_the_saddle": "Ti–Cl 3.46 Å", "log10_prefactor": 13.1}, {"step": "Ti(N(CH3)2)2* → Ti(CH3NCH2)(N(CH3)2)* + H*", "times": "1/5", "rev-vdW-DF2": [0.64, 0.64, 7.5, 8.5, 9.2], "r²SCAN+rVV10": [0.44, 0.44, 9.2, 9.8, 10.2], "optB88-vdW": [0.61, 0.61, 7.8, 8.7, 9.4], "RPBE": [0.58, 0.58, 8.2, 9.0, 9.7], "bonds_at_the_saddle": "C–H 1.50 Å", "log10_prefactor": 14.1}, {"step": "Ti(N(CH3)2)Cl2* → Ti(N(CH3)2)Cl* + Cl*", "times": "2/5", "rev-vdW-DF2": [0.75, 1.02, 2.1, 4.0, 5.3], "r²SCAN+rVV10": [0.62, 0.95, 2.8, 4.6, 5.8], "optB88-vdW": [0.69, 0.97, 2.6, 4.4, 5.7], "RPBE": [0.53, 0.95, 2.9, 4.6, 5.9], "bonds_at_the_saddle": "Ti–Cl 3.58 Å", "log10_prefactor": 13.0}, {"step": "Ti(N(CH3)2)Cl2* → TiCl2* + N(CH3)2*", "times": "2/5", "rev-vdW-DF2": [0.99, 1.64, -4.4, -1.4, 0.7], "r²SCAN+rVV10": [0.91, 1.63, -4.2, -1.2, 0.9], "optB88-vdW": [0.94, 1.6, -3.9, -1.0, 1.1], "RPBE": [0.69, 1.58, -3.7, -0.8, 1.2], "bonds_at_the_saddle": "Ti–N 3.40 Å", "log10_prefactor": 13.1}, {"step": "N(CH3)2* + H* → HN(CH3)2*", "times": "7/10", "rev-vdW-DF2": [-0.65, 0.46, 7.0, 8.0, 8.6], "r²SCAN+rVV10": [-0.45, 0.67, 4.9, 6.2, 7.1], "optB88-vdW": [-0.53, 0.62, 5.4, 6.6, 7.4], "RPBE": [-0.55, 0.59, 5.6, 6.8, 7.6], "bonds_at_the_saddle": "N–H 1.53 Å", "log10_prefactor": 12.0}, {"step": "HN(CH3)2* → HN(CH3)2(g)", "times": "7/10", "rev-vdW-DF2": [1.03, 1.03, 6.9, 8.6, 9.7], "r²SCAN+rVV10": [1.15, 1.15, 5.6, 7.5, 8.8], "optB88-vdW": [1.12, 1.12, 5.9, 7.7, 9.0], "RPBE": [0.19, 0.19, 13.0, 13.1, 13.1], "log10_prefactor": 17.6}, {"step": "CH3NCH2* → CH3NCH2(g)", "times": "1/2", "rev-vdW-DF2": [1.04, 1.04, 6.4, 8.1, 9.3], "r²SCAN+rVV10": [1.16, 1.16, 5.1, 7.0, 8.4], "optB88-vdW": [1.13, 1.13, 5.5, 7.3, 8.7], "RPBE": [0.27, 0.27, 13.0, 13.1, 13.1], "log10_prefactor": 17.3}, {"step": "TiCl2* + Cl* → TiCl3*", "times": "2/5", "rev-vdW-DF2": [-0.54, 0.37, 8.4, 9.1, 9.5], "r²SCAN+rVV10": [-0.53, 0.43, 7.6, 8.5, 9.0], "optB88-vdW": [-0.49, 0.38, 8.2, 8.9, 9.4], "RPBE": [-0.41, 0.52, 6.7, 7.7, 8.4], "bonds_at_the_saddle": "Ti–Cl 3.52 Å", "log10_prefactor": 12.3}, {"step": "TiCl3* + Cl* → TiCl4*", "times": "2/5", "rev-vdW-DF2": [-0.96, 0.27, 9.1, 9.6, 9.9], "r²SCAN+rVV10": [-0.88, 0.43, 7.4, 8.2, 8.7], "optB88-vdW": [-0.92, 0.28, 8.9, 9.5, 9.8], "RPBE": [-0.67, 0.46, 7.1, 7.9, 8.5], "bonds_at_the_saddle": "Ti–Cl 3.87 Å", "log10_prefactor": 11.9}]}, {"dose": "NH3", "sum": "1/5 Ti(CH3NCH2)(N(CH3)2)* + 2/5 TiCl4* + 2/5 Ti(N(CH3)2)Cl* + NH3(g) → TiN(s) + 4/5 HN(CH3)2(g) + 2 HCl(g)", "steps": [{"step": "TiCl4* → TiCl3* + Cl*", "times": "2/5", "rev-vdW-DF2": [0.96, 1.23, 0.3, 2.6, 4.2], "r²SCAN+rVV10": [0.88, 1.3, -0.5, 1.9, 3.6], "optB88-vdW": [0.92, 1.2, 0.5, 2.8, 4.3], "RPBE": [0.67, 1.13, 1.3, 3.4, 4.9], "bonds_at_the_saddle": "Ti–Cl 3.87 Å", "log10_prefactor": 13.4}, {"step": "TiCl3* → TiCl2* + Cl*", "times": "2/5", "rev-vdW-DF2": [0.54, 0.9, 2.9, 4.6, 5.8], "r²SCAN+rVV10": [0.53, 0.97, 2.2, 4.0, 5.3], "optB88-vdW": [0.49, 0.87, 3.3, 4.9, 6.0], "RPBE": [0.41, 0.93, 2.7, 4.4, 5.6], "bonds_at_the_saddle": "Ti–Cl 3.52 Å", "log10_prefactor": 12.5}, {"step": "NH3(g) → NH3*", "rev-vdW-DF2": [-0.86, 0.0, 5.3, 5.2, 5.2], "r²SCAN+rVV10": [-0.93, 0.0, 5.3, 5.2, 5.2], "optB88-vdW": [-0.89, 0.0, 5.3, 5.2, 5.2], "RPBE": [-0.37, 0.0, 5.3, 5.2, 5.2]}, {"step": "TiCl2* → TiCl* + Cl*", "times": "4/5", "rev-vdW-DF2": [1.5, 1.65, -4.6, -1.6, 0.6], "r²SCAN+rVV10": [1.35, 1.62, -4.3, -1.3, 0.8], "optB88-vdW": [1.45, 1.61, -4.2, -1.2, 0.9], "RPBE": [1.32, 1.55, -3.5, -0.7, 1.3], "bonds_at_the_saddle": "Ti–Cl 4.03 Å", "log10_prefactor": 12.9}, {"step": "TiCl* → Ti* + Cl*", "times": "4/5", "rev-vdW-DF2": [1.01, 1.15, 0.5, 2.6, 4.1], "r²SCAN+rVV10": [1.28, 1.28, -1.0, 1.5, 3.2], "optB88-vdW": [1.01, 1.12, 0.7, 2.8, 4.3], "RPBE": [1.09, 1.15, 0.4, 2.6, 4.1], "bonds_at_the_saddle": "Ti–Cl 3.52 Å", "log10_prefactor": 12.7}, {"step": "Ti(N(CH3)2)Cl* + Cl* → Ti(N(CH3)2)Cl2*", "times": "2/5", "rev-vdW-DF2": [-0.75, 0.27, 9.4, 9.9, 10.3], "r²SCAN+rVV10": [-0.62, 0.33, 8.8, 9.4, 9.8], "optB88-vdW": [-0.69, 0.28, 9.3, 9.9, 10.2], "RPBE": [-0.53, 0.42, 7.8, 8.6, 9.1], "bonds_at_the_saddle": "Ti–Cl 3.58 Å", "log10_prefactor": 12.3}, {"step": "Ti(N(CH3)2)Cl2* → TiCl2* + N(CH3)2*", "times": "2/5", "values": "as above"}, {"step": "Ti* → Ti(s)", "times": "4/5", "reaction_energy_eV": {"rev-vdW-DF2": -2.1, "r²SCAN+rVV10": -2.35, "optB88-vdW": -2.06, "RPBE": -2.4}}, {"step": "NH3* → NH2* + H*", "rev-vdW-DF2": [0.78, 1.06, 2.4, 4.1, 5.2], "r²SCAN+rVV10": [0.55, 1.03, 2.7, 4.3, 5.4], "optB88-vdW": [0.64, 1.08, 2.1, 3.8, 5.0], "RPBE": [0.67, 1.1, 1.9, 3.7, 4.9], "bonds_at_the_saddle": "N–H 1.51 Å", "log10_prefactor": 13.3}, {"step": "NH2* → NH* + H*", "times": "4/5", "rev-vdW-DF2": [1.2, 1.61, -3.4, -0.6, 1.3], "r²SCAN+rVV10": [1.07, 1.67, -4.1, -1.2, 0.8], "optB88-vdW": [1.07, 1.65, -3.9, -1.1, 0.9], "RPBE": [1.09, 1.68, -4.2, -1.3, 0.7], "bonds_at_the_saddle": "N–H 1.49 Å", "log10_prefactor": 13.5}, {"step": "NH2* + NH* → NH3* + N*", "times": "4/5", "rev-vdW-DF2": [0.68, 0.83, 3.1, 4.5, 5.5], "r²SCAN+rVV10": [0.97, 1.08, 0.4, 2.3, 3.6], "optB88-vdW": [0.91, 1.07, 0.5, 2.4, 3.7], "RPBE": [1.06, 1.3, -1.9, 0.4, 2.0], "bonds_at_the_saddle": "N–H 1.23 Å, N–H 1.40 Å", "log10_prefactor": 11.8}, {"step": "Ti(s) + N* → TiN(s)", "times": "4/5", "reaction_energy_eV": {"rev-vdW-DF2": -4.82, "r²SCAN+rVV10": -5.01, "optB88-vdW": -4.89, "RPBE": -4.43}}, {"step": "Ti(CH3NCH2)(N(CH3)2)* + H* → Ti(N(CH3)2)2*", "times": "1/5", "rev-vdW-DF2": [-0.64, 0.0, 13.0, 13.1, 13.1], "r²SCAN+rVV10": [-0.44, 0.0, 12.5, 12.6, 12.6], "optB88-vdW": [-0.61, 0.0, 13.0, 13.1, 13.1], "RPBE": [-0.58, 0.0, 13.0, 13.1, 13.1], "bonds_at_the_saddle": "C–H 1.50 Å", "log10_prefactor": 13.1}, {"step": "Ti(N(CH3)2)2* + NH2* → Ti(N(CH3)2)2(NH2)*", "times": "1/5", "rev-vdW-DF2": [-1.08, 0.32, 8.1, 8.7, 9.1], "r²SCAN+rVV10": [-0.97, 0.37, 7.6, 8.2, 8.7], "optB88-vdW": [-1.03, 0.35, 7.8, 8.4, 8.8], "RPBE": [-0.87, 0.54, 5.8, 6.8, 7.4], "bonds_at_the_saddle": "Ti–N 3.31 Å", "log10_prefactor": 11.5}, {"step": "Ti(N(CH3)2)2(NH2)* → Ti(N(CH3)2)2(NH)* + H*", "times": "1/5", "rev-vdW-DF2": [0.27, 0.9, 4.6, 6.1, 7.1], "r²SCAN+rVV10": [0.09, 0.95, 4.1, 5.6, 6.7], "optB88-vdW": [0.17, 0.97, 3.9, 5.5, 6.6], "RPBE": [0.18, 0.72, 6.5, 7.6, 8.4], "bonds_at_the_saddle": "N–H 1.37 Å", "log10_prefactor": 14.0}, {"step": "Ti(N(CH3)2)2(NH)* → Ti(N(CH3)2)2N* + H*", "times": "1/5", "rev-vdW-DF2": [0.59, 1.14, 0.9, 2.8, 4.2], "r²SCAN+rVV10": [0.4, 1.16, 0.7, 2.7, 4.1], "optB88-vdW": [0.48, 1.21, 0.2, 2.3, 3.7], "RPBE": [0.57, 1.22, 0.1, 2.2, 3.7], "bonds_at_the_saddle": "N–H 1.37 Å", "log10_prefactor": 12.9}, {"step": "Ti(N(CH3)2)2N* → Ti(N(CH3)2)N* + N(CH3)2*", "times": "1/5", "rev-vdW-DF2": [1.56, 1.92, -6.7, -3.3, -0.8], "r²SCAN+rVV10": [1.57, 2.03, -7.9, -4.2, -1.7], "optB88-vdW": [1.56, 1.91, -6.7, -3.2, -0.8], "RPBE": [1.34, 1.93, -6.9, -3.4, -0.9], "bonds_at_the_saddle": "Ti–N 3.85 Å", "log10_prefactor": 13.6}, {"step": "Ti(N(CH3)2)N* → TiN* + N(CH3)2*", "times": "1/5", "rev-vdW-DF2": [1.31, -6.6, -3.2, -0.8], "r²SCAN+rVV10": [1.41, 2.03, -8.4, -4.7, -2.1], "optB88-vdW": [1.27, 1.84, -6.4, -3.0, -0.6], "RPBE": [1.09, 1.85, -6.5, -3.1, -0.7], "bonds_at_the_saddle": "Ti–N 2.96 Å", "log10_prefactor": 13.2}, {"step": "N(CH3)2* + NH3* → HN(CH3)2* + NH2*", "times": "4/5", "rev-vdW-DF2": [0.13, 0.13, 10.8, 11.1, 11.4], "r²SCAN+rVV10": [0.1, 0.1, 11.1, 11.4, 11.6], "optB88-vdW": [0.11, 0.11, 11.0, 11.3, 11.5], "RPBE": [0.12, 0.12, 10.9, 11.2, 11.5], "bonds_at_the_saddle": "N–H 1.31 Å, N–H 1.30 Å", "log10_prefactor": 12.3}, {"step": "HN(CH3)2* → HN(CH3)2(g)", "times": "4/5", "values": "as above"}, {"step": "TiN* → TiN(s), as at a kink, with no saddle by assumption", "times": "1/5", "reaction_energy_eV": {"rev-vdW-DF2": -4.02, "r²SCAN+rVV10": -4.18, "optB88-vdW": -3.94, "RPBE": -3.71}}, {"step": "Cl* + H* → HCl(g)", "times": "2", "note": "No minimum was found for HCl*, whose pieces stand for it.", "rev-vdW-DF2": [1.44, 1.44, -0.1, 2.5, 4.3], "r²SCAN+rVV10": [1.84, 1.84, -4.4, -1.0, 1.3], "optB88-vdW": [1.62, 1.62, -2.1, 0.9, 3.0], "RPBE": [1.11, 1.11, 3.4, 5.4, 6.8], "log10_prefactor": 15.2}]}]}, "competing_reactions": {"fastest_steps_of_each_reactant_and_ligand": {"Ti(N(CH3)2)2Cl2*": [{"step": "Ti(N(CH3)2)2Cl2* → Ti(N(CH3)2)2Cl* + Cl*", "values": "as above"}, {"step": "Ti(N(CH3)2)2Cl2* + H* → Ti(N(CH3)2)Cl2* + HN(CH3)2*", "note": "Its top is the highest of several saddles.", "rev-vdW-DF2": [0.46, 1.36, -0.7, 1.8, 3.6], "r²SCAN+rVV10": [0.75, 1.58, -3.0, -0.1, 2.0], "optB88-vdW": [0.57, 1.48, -2.0, 0.8, 2.8], "RPBE": [0.02, 1.07, 2.4, 4.4, 5.9], "bonds_at_the_saddle": "Ti–N 2.08 Å, N–H 1.33 Å", "log10_prefactor": 13.8}, {"step": "Ti(N(CH3)2)2Cl2* → Ti(CH3NCH2)(N(CH3)2)Cl2* + H*", "values": "as above"}, {"step": "Ti(N(CH3)2)2Cl2* → Ti(N(CH3)2)2Cl2(g)", "rev-vdW-DF2": [3.38, 3.38, -12.7, -6.6, -2.4], "r²SCAN+rVV10": [3.93, 3.93, -18.6, -11.5, -6.5], "optB88-vdW": [3.62, 3.62, -15.3, -8.7, -4.2], "RPBE": [0.64, 0.64, 13.0, 13.1, 13.1], "log10_prefactor": 23.1}], "NH3*": [{"step": "NH3* + NH* → 2 NH2*", "rev-vdW-DF2": [-0.42, 0.0, 13.0, 13.1, 13.1], "r²SCAN+rVV10": [-0.51, 0.0, 13.0, 13.1, 13.1], "optB88-vdW": [-0.43, 0.0, 13.0, 13.1, 13.1], "RPBE": [-0.42, 0.04, 12.9, 12.7, 12.5], "bonds_at_the_saddle": "N–H 1.29 Å, N–H 1.34 Å", "log10_prefactor": 13.1}, {"step": "NH3* + N* → NH2* + NH*", "rev-vdW-DF2": [-0.68, 0.15, 11.6, 11.6, 11.6], "r²SCAN+rVV10": [-0.97, 0.11, 12.0, 12.0, 11.9], "optB88-vdW": [-0.91, 0.16, 11.4, 11.5, 11.5], "RPBE": [-1.06, 0.24, 10.6, 10.8, 11.0], "bonds_at_the_saddle": "N–H 1.23 Å, N–H 1.40 Å", "log10_prefactor": 12.9}, {"step": "N(CH3)2* + NH3* → HN(CH3)2* + NH2*", "values": "as above"}, {"step": "NH3* → NH3(g)", "rev-vdW-DF2": [0.86, 0.86, 7.0, 8.4, 9.3], "r²SCAN+rVV10": [0.93, 0.93, 6.2, 7.7, 8.8], "optB88-vdW": [0.89, 0.89, 6.7, 8.1, 9.1], "RPBE": [0.37, 0.37, 12.2, 12.7, 13.0], "log10_prefactor": 15.9}, {"step": "NH3* → NH2* + H*", "values": "as above"}], "N(CH3)2*": [{"step": "N(CH3)2* + NH3* → HN(CH3)2* + NH2*", "values": "as above"}, {"step": "N(CH3)2* → CH3NCH2* + H*", "rev-vdW-DF2": [1.05, 1.05, 2.9, 4.5, 5.7], "r²SCAN+rVV10": [1.1, 1.1, 2.2, 3.9, 5.2], "optB88-vdW": [1.01, 1.01, 3.1, 4.7, 5.8], "RPBE": [1.11, 1.14, 1.1, 3.1, 4.4], "bonds_at_the_saddle": "C–H 2.22 Å", "log10_prefactor": 13.7}]}, "the_precursor_alone": {"about": "One dose and purge of the precursor on the clean face at 400 °C, in rev-vdW-DF2's simulation.", "gases_given_off_less_taken_up_per_nm2": {"CH3NCH2(g)": 5.2, "Ti(N(CH3)2)2Cl2(g)": -2.7, "H2(g)": 2.6, "TiCl3(g)": 0.029}, "left_on_each_nm2": {"TiCl2*": 1.6, "TiCl4*": 0.44, "Ti*": 0.33, "Ti(CH3NCH2)(N(CH3)2)*": 0.1, "TiCl3*": 0.087}, "one_of_its_routes": "Ti(N(CH3)2)2Cl2(g) → TiCl2* + 2 CH3NCH2(g) + H2(g)", "steps": [{"step": "Ti(N(CH3)2)2Cl2(g) → Ti(N(CH3)2)2Cl2*", "values": "as above"}, {"step": "Ti(N(CH3)2)2Cl2* → Ti(CH3NCH2)(N(CH3)2)Cl2* + H*", "values": "as above"}, {"step": "Ti(CH3NCH2)(N(CH3)2)Cl2* → Ti(N(CH3)2)Cl2* + CH3NCH2*", "values": "as above"}, {"step": "Ti(N(CH3)2)Cl2* → TiCl2* + N(CH3)2*", "values": "as above"}, {"step": "N(CH3)2* → CH3NCH2* + H*", "values": "as above"}, {"step": "CH3NCH2* → CH3NCH2(g)", "times": "2", "values": "as above"}, {"step": "2 H* → H2*", "rev-vdW-DF2": [-0.61, 0.27, 9.3, 9.9, 10.3], "r²SCAN+rVV10": [-0.36, 0.49, 7.0, 8.0, 8.7], "optB88-vdW": [-0.51, 0.43, 7.6, 8.5, 9.1], "RPBE": [-0.54, 0.39, 8.1, 8.9, 9.4], "bonds_at_the_saddle": "H–H 1.19 Å", "log10_prefactor": 12.3}, {"step": "H2* → H2(g)", "rev-vdW-DF2": [0.12, 0.12, 13.0, 13.1, 13.1], "r²SCAN+rVV10": [0.17, 0.17, 12.6, 12.7, 12.8], "optB88-vdW": [0.13, 0.13, 13.0, 13.1, 13.1], "RPBE": [-0.07, 0.0, 13.0, 13.1, 13.1], "log10_prefactor": 14.1}]}, "by_thermodynamics": {"about": "Each reactant's most favourable overall reaction by itself or with the film, whatever its rate, among the calculated solids and this network's gases, by rev-vdW-DF2's free energy at 300 °C.", "Ti(N(CH3)2)2Cl2": {"reaction": "Ti(N(CH3)2)2Cl2(g) → 1/2 TiN(s) + C(s) + 1/2 TiCl4(g) + 3/4 N2(g) + 3 CH4(g)", "electronic energy, and free energy at 200, 300 and 400 °C with each gas at 1 bar, in eV": {"rev-vdW-DF2": [-1.68, -3.88, -4.27, -4.66], "r²SCAN+rVV10": [-1.72, -3.92, -4.32, -4.71], "optB88-vdW": [-1.69, -3.89, -4.29, -4.68], "RPBE": [-2.0, -4.2, -4.6, -4.99]}, "agreement": "The functionals agree on the sign at 300 °C, where they differ by up to 0.33 eV, or 8% of its mean size."}, "NH3": {"reaction": "NH3(g) → 3/2 H2(g) + 1/2 N2(g)", "electronic energy, and free energy at 200, 300 and 400 °C with each gas at 1 bar, in eV": {"rev-vdW-DF2": [0.84, -0.01, -0.12, -0.24], "r²SCAN+rVV10": [0.99, 0.14, 0.03, -0.09], "optB88-vdW": [0.77, -0.08, -0.19, -0.31], "RPBE": [0.8, -0.05, -0.16, -0.28]}, "agreement": "The functionals disagree on the sign at 300 °C, where they differ by up to 0.22 eV, or 176% of its mean size."}}, "decomposition_in_the_gas": {"method": "Single points in Gaussian bases in our DFT code, on PBE0-D3(BJ) structures, for the single steps that a search with the learned potential OrbMol-v2 found likeliest. Saddles have transition-state theory's rates, and bonds that break without one a ceiling, from rejoining at every collision. The rates are for 10 Pa of the vapour in 100 Pa of N2, and are forward ones alone, so less is lost where the products rejoin. Surfaces, chains and routes of several steps aren't counted, and can be far faster. Against 5 measured rates of silanes' and aluminium alkyls' eliminations at high pressure, the rates were off by a mean factor of 18.1 in ωB97M-V, 19.8 in PBE0-D3(BJ) and 86.0 in r²SCAN-D4. As free-energy barriers, in ωB97M-V, 8 differences between them of over 0.2 eV (0.68 on average) were 29% off, and 100% had the right sign. So ωB97M-V missed our pass mark (tenfold, with differences under 50% off and 85% right in sign). No transition metal's rate was checked, nor the slowing at low pressure. These rates aren't in the simulation.", "Ti(N(CH3)2)2Cl2": {"fastest_at_400_°C": "Ti(N(CH3)2)2Cl2 → Ti(CH3NCH2)Cl2 + HN(CH3)2", "log10 of the calculated channels' forward rate per second at 200, 300 and 400 °C": {"ωB97M-V": [-5.5, -2.4, -0.1], "PBE0-D3(BJ)": [-4.7, -1.2, 0.9], "r²SCAN-D4": [-6.1, -1.7, 0.5], "ωB97M(2)": [-5.4, -2.3, -0.1], "CCSD(T)": [-5.7, -2.2, 0.0]}}, "NH3": {"fastest_at_400_°C": "NH3 → NH2 + H", "log10 of a ceiling on the calculated channels' forward rate per second at 200, 300 and 400 °C": {"ωB97M-V": [-38.2, -29.6, -23.6], "PBE0-D3(BJ)": [-36.8, -28.6, -22.7], "r²SCAN-D4": [-36.3, -28.1, -22.3], "ωB97M(2)": [-38.4, -29.8, -23.8], "CCSD(T)": [-37.9, -29.4, -23.5]}}}}, "simulated_growth": {"about": "Simulated every 25 °C. Growth is the metal's atoms a nm² in the last cycle, and counts from 0.15. It's unlimited, as in chemical vapour deposition, if it's over 30 or if a dose of the precursor by itself still deposits over a quarter as much after 200 to 1,900 s of it, on the shared steps, which lack any traps or routes that this cycle's add. That deposit may then still be changing, by tenfold or more. What one reactant deposits otherwise is named at about that share, and etching is a net loss of the metal. Such rates assume an endless supply of gas. Self-limited growth needn't be saturated, since the cycle may clear the residues that stop a reactant by itself. A window is where growth is self-limited, the metal's share of the deposit is within 9 at.% of the film's, the precursor doesn't go on depositing with its residues, and no foreign solid is named. One is named only if it's favoured at the end of every dose (in unlimited growth, of the precursor's), among the elements and the incomplete set of compounds, nearly all binary, that were calculated. The face also has to hold over one atom a nm² of each of its foreign elements, even if only in whole ligands, so a solid may be favoured within a window too. Of several, the one that gains most for each of its atoms is named, though another may be more stable. All four functionals put every checked deposition from a halide, a carbonyl or RuO4 too far uphill, by about half of its enthalpy's mean size, so a lack of growth, or etching, may be false even where they agree.", "doubt": "On a nitride the model has only some of the states through which a real cycle may run, and the metal has to lose its halogens and organic ligands before it joins the film. That can decide the outcome, so a lack of growth may be false. What the precursor deposits by itself may be the film, or a solid that would soon cover the face, though it grows at this face's rates. The precursor's carbon has no sink in the model's main runs, so any that stays shuts the face, and limits the growth by assumption. A lack of deposition by the precursor alone, or a window's upper end, is therefore no sign that it's stable. In the other limit, if its carbon can also become graphite with no barrier, which may be too easy, the precursor alone first goes on depositing at 450 °C in rev-vdW-DF2. Only bare C atoms and chains become graphite, so any other fragments can jam the face, and delay that by over 100 K.", "rev-vdW-DF2": {"outcomes": {"50 to 425 °C": "no growth of TiN", "450 to 650 °C": "unlimited growth"}, "°C": [100, 150, 200, 250, 300, 350, 400], "Ti in a cycle": [0, 0, 0, 0, 0, 0.0095, 0.048], "N in a cycle": [0, 0, 0, 0, 0, 0.0095, 0.048], "Ti from the precursor alone, with no sink for its carbon": [0, 0, 0, 0, 0, 0.015, 0.062], "Ti from the precursor alone, if its residues can form solids, and its carbon graphite, with no barrier": [0, 0, 0, 0, 0, 0.015, 0.062], "still_changing_in_the_last_cycle": "350 °C", "C left in broken ligands by its first dose": [0, 0, 0, 0.026, 0.22, 0.62, 0.2], "at_400_°C_where_the_cycles_give_no_growth": {"left_on_each_nm2": {"TiCl4*": 2.1, "TiCl2*": 0.26, "TiCl3*": 0.077}, "most_limiting_step": "TiCl3* → TiCl3(g), in the dose and purge of Ti(N(CH3)2)2Cl2. Its barrier on the bare face is 3.32 eV. Made ten times faster both ways, it raises the growth a few cycles later from 0.048 to 0.2, the most of 17 tried that pile up no residue. Over the last 20 of 200 more cycles the mean growth is 0.21 with that haste, and 0.048 without."}}, "r²SCAN+rVV10": {"outcomes": {"50 to 425 °C": "no growth of TiN", "450 °C": "unlimited growth, with solid C favoured", "475 to 650 °C": "unlimited growth, with solid TiC favoured"}, "°C": [100, 150, 200, 250, 300, 350, 400], "Ti in a cycle": [0, 0, 0, 0, 0, 0, 0.048], "N in a cycle": [0, 0, 0, 0, 0, 0, 0.048], "Ti from the precursor alone, with no sink for its carbon": [0, 0, 0, 0, 0, 0, 0], "Ti from the precursor alone, if its residues can form solids, and its carbon graphite, with no barrier": [0, 0, 0, 0, 0, 0, 0], "C left in broken ligands by its first dose": [0, 0, 0, 0.047, 0.68, 1.7, 1.6], "at_400_°C_where_the_cycles_give_no_growth": {"left_on_each_nm2": {"TiCl4*": 1.7, "Ti(N(CH3)2)2N*": 0.27, "TiCl2*": 0.11, "TiCl3*": 0.087}}}, "optB88-vdW": {"outcomes": {"50 to 400 °C": "no growth of TiN", "425 to 650 °C": "unlimited growth"}, "°C": [100, 150, 200, 250, 300, 350, 400], "Ti in a cycle": [0, 0, 0, 0, 0, 0.0054, 0.065], "N in a cycle": [0, 0, 0, 0, 0, 0.0054, 0.065], "Ti from the precursor alone, with no sink for its carbon": [0, 0, 0, 0, 0, 0.019, 0.078], "Ti from the precursor alone, if its residues can form solids, and its carbon graphite, with no barrier": [0, 0, 0, 0, 0, 0.019, 0.078], "C left in broken ligands by its first dose": [0, 0, 0, 0.038, 0.34, 0.34, 0.018], "at_400_°C_where_the_cycles_give_no_growth": {"left_on_each_nm2": {"TiCl4*": 2.2, "TiCl2*": 0.2, "TiCl3*": 0.062}, "most_limiting_step": "TiCl3* → TiCl3(g), in the dose and purge of Ti(N(CH3)2)2Cl2. Its barrier on the bare face is 3.41 eV. Made ten times faster both ways, it raises the growth a few cycles later from 0.065 to 0.29, the most of 20 tried that pile up no residue. Over the last 20 of 200 more cycles the mean growth is 0.29 with that haste, and 0.065 without."}}, "RPBE": {"outcomes": {"50 to 650 °C": "no growth of TiN"}, "°C": [100, 150, 200, 250, 300, 350, 400], "Ti in a cycle": [0, 0, 0, 0, 0, 0, 0], "N in a cycle": [0, 0, 0, 0, 0, 0, 0], "Ti from the precursor alone, with no sink for its carbon": [0, 0, 0, 0, 0, 0, 0], "Ti from the precursor alone, if its residues can form solids, and its carbon graphite, with no barrier": [0, 0, 0, 0, 0, 0, 0], "C left in broken ligands by its first dose": [0, 0, 0, 0, 0, 0, 0], "at_400_°C_where_the_cycles_give_no_growth": {"left_on_each_nm2": {}, "most_limiting_step": "Ti(N(CH3)2)2Cl2* → Ti(N(CH3)2)2Cl* + Cl*, in the dose and purge of Ti(N(CH3)2)2Cl2. Its barrier on the bare face is 1.03 eV. Made ten times faster both ways, it raises the growth a few cycles later from 1.2e-07 to 1.1e-06, the most of 38 tried that pile up no residue. Over the last 20 of 200 more cycles the mean growth is 1.2e-06 with that haste, and 1.2e-07 without."}}, "rev-vdW-DF2, if every adsorbate crowds every other": {"50 to 425 °C": "no growth of TiN", "450 to 600 °C": "unlimited growth, off the film's composition", "625 °C": "unlimited growth", "650 °C": "unlimited growth, off the film's composition"}, "rev-vdW-DF2, if a metal atom can join or leave the film with one halogen, as at a kink": {"50 to 425 °C": "no growth of TiN", "450 to 650 °C": "unlimited growth"}}, "one_simulated_cycle": {"about": "Cycle 49 of rev-vdW-DF2's simulation at 400 °C, on each nm². Only the largest amounts are given.", "doses": [{"dose": "Ti(N(CH3)2)2Cl2", "gases_given_off_less_taken_up": {"CH3NCH2(g)": 0.28, "Ti(N(CH3)2)2Cl2(g)": -0.14, "H2(g)": 0.14, "TiCl3(g)": 0.088}, "left_after_its_purge": {"TiCl4*": 2.1, "TiCl2*": 0.32, "TiCl3*": 0.085}, "change_in_solids": {}}, {"dose": "NH3", "gases_given_off_less_taken_up": {"H2(g)": 0.18, "NH3(g)": -0.12, "N2(g)": 0.036}, "left_after_its_purge": {"TiCl4*": 2.1, "TiCl2*": 0.26, "TiCl3*": 0.077}, "change_in_solids": {"TiN(s)": 0.048}}]}, "simulated_window_up_to_400_°C": {"rev-vdW-DF2": "none", "r²SCAN+rVV10": "none", "optB88-vdW": "none", "RPBE": "none", "agreement": "No functional has one.", "rev-vdW-DF2, if every adsorbate crowds every other": "none", "rev-vdW-DF2, if the steps whose tops weren't found have no barrier": "none", "rev-vdW-DF2, if a metal atom can join or leave the film with one halogen, as at a kink": "none"}}